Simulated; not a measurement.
{"formula": "Ba2La4CuPtO10", "space_group": "Cmmm", "property": "orbital make-up of the electronic states", "method": {"name": "r²SCAN+U (U = 3 eV on Cu), with Löwdin's projections of the states", "program": "our DFT code", "known_error": "In our tests on eleven compounds of Cr to Ni, VASP's U, which acts on other orbitals than our DFT code's, gave the d states 1 to 9 points more of the valence edge, in one made the lowest empty state another band's, and moved the d states' centre up by up to 0.4 eV and the anion's p down by up to 0.6 in the five where those were compared, while another choice of orbitals often changes a share by 10 to 60% of itself."}, "notes": ["Our DFT code projects the states on free atoms' orbitals, made orthogonal by Löwdin's method, and our own script averages over energy, so counts and shares are approximate.", "A shell's centre is the mean energy of the middle 80% of its filled states, over all its element's atoms, and its marks are the means around their 10% and 90% points. Its count includes its share of the bonds, so a formally empty shell has one too.", "What a shell has below the lowest energy that is counted, as in the 2s bands of N, O and F, is left out, so its count can be short.", "Energies are from the valence-band top, and states are counted down to −12 eV, or −17 for Ba 5p. A shell may have gaps between its marks, so its centre is a mean and needn't be a level. Weight in a distant band can pull a mark far out, and the centre too.", "The U lowers the filled states of the shell that it acts on and raises the empty ones, so these figures depend on its size.", "The shares of the highest filled and the lowest empty state are means over any states that are degenerate with them. Those within 0.3 eV can differ, since a flatter band nearby can outweigh that state.", "The rest of the states lies in shells that aren't named, such as most elements' outer s, or in no orbital, as between the atoms. Most metals' empty p shells aren't projected on, so their neighbours' counts and shares take in part of that weight.", "The empty d shell of Ba is projected on for the shares, and not for the counts.", "The d shells of Ba and La are wide enough to take in part of the neighbours' states, so their weight in the filled states can be too high.", "The f shell of La is empty in the free atom, so its count is mixed in from other states, and its weight in the filled states depends much on the projection.", "These states are calculated without spin–orbit coupling, which would split Ba 5p and Pt 5d.", "The remaining notes are on the crystal's structure and ground state.", "In our tests on ten oxides and oxychlorides of divalent Cu, the gap in r²SCAN with a U missed measured ones by 0.4 eV on average, and was from 1.0 too narrow to 0.4 too wide.", "With spin–orbit coupling a gap in r²SCAN+U is usually too narrow, so it needn't be nearer the real one than the gap without.", "r²SCAN+U can choose the wrong magnetic order, or give one to a crystal that really has none.", "Where Cu is beyond divalent, the gap and the moments can be false: r²SCAN with a U gave both to LaCuO₃, whose films are paramagnetic metals (Wang et al., arXiv:2504.07369, 2025)."], "caution": "The crystal's structure or ground state is in some doubt; see the notes after the results.", "structure": {"cell": {"a": 9.687, "b": 9.766, "c": 5.905}, "sites": [["Ba", "4e", 0.25, 0.25, 0], ["La", "4h", 0.1724, 0, 0.5], ["La", "4j", 0, 0.3229, 0.5], ["Cu", "2a", 0, 0, 0], ["Pt", "2b", 0.5, 0, 0], ["O", "4f", 0.25, 0.25, 0.5], ["O", "8n", 0, 0.1376, 0.2395], ["O", "8o", 0.3557, 0, 0.2437]], "relaxed_in": "r²SCAN+U (U = 3 eV on Cu)", "starting_structure": "a calculated one from the Materials Project"}, "values": {"filled_shells": {"Ba 5p": {"electrons_per_atom": 5.9, "centre_eV": -12.1, "lower_mark_eV": -12.2, "upper_mark_eV": -11.7}, "La 5d": {"electrons_per_atom": 1.2, "centre_eV": -3.06, "lower_mark_eV": -5.0, "upper_mark_eV": -1.5}, "La 4f": {"electrons_per_atom": 0.2, "centre_eV": -2.18, "lower_mark_eV": -4.1, "upper_mark_eV": -0.7}, "Cu 3d": {"electrons_per_atom": 9.2, "centre_eV": -4.3, "lower_mark_eV": -5.6, "upper_mark_eV": -2.2}, "Pt 5d": {"electrons_per_atom": 8.2, "centre_eV": -2.51, "lower_mark_eV": -5.4, "upper_mark_eV": -0.3}, "O 2p": {"electrons_per_atom": 4.9, "centre_eV": -2.66, "lower_mark_eV": -4.8, "upper_mark_eV": -1.1}}, "shares_within_0.3_eV_of_the_valence_band_top_percent": {"Pt 5d": 45, "O 2p": 45, "La 5d": 2, "Cu 3d": 2, "Ba 5d": 2, "La 4f": 2, "the rest": 2}, "shares_within_0.3_eV_of_the_conduction_band_bottom_percent": {"Cu 3d": 55, "O 2p": 32, "La 5d": 5, "La 4f": 2, "the rest": 6}, "shares_of_the_highest_filled_state_percent": {"Pt 5d": 52, "O 2p": 43, "La 4f": 2, "La 5d": 2, "the rest": 2}, "shares_of_the_lowest_empty_state_percent": {"Cu 3d": 56, "O 2p": 31, "La 5d": 6, "La 4f": 2, "the rest": 5}, "other_spins_edge_below_the_valence_band_top_eV": 0.01, "other_spins_edge_above_the_conduction_band_bottom_eV": 1.02, "top_and_bottom_have_opposite_spins": false}, "ground_state": {"method": "r²SCAN+U", "program": "our DFT code", "energy_above_hull_meV_per_atom": 0, "magnetic_order": "ferromagnetic", "kind_of_order_is_decided_in_this_method": false}, "notes_on_the_results": {"notes": ["The highest energy at which Ba 5p holds most of the states is −11.87 eV, and the next band begins 5.60 eV above that.", "The remaining notes are on the crystal's structure and ground state.", "The magnetic order is undecided, since the lowest states are too close to rank with confidence.", "The electrons with a U may settle in several states, and this is the lowest that a search found in this cell."]}, "run_times": {"this_property": ["Our DFT code, r²SCAN+U single point with density of states, 2 runs (18 atoms, 80 k-points, 640-point k-mesh for the density of states, spin-polarised): 80 s each on 16 vCPUs (AMD EPYC).", "Of these, the runs added for the analysis of the shells (methods run: r²SCAN+U) used 21 vCPU-minutes.", "Of these, the runs added for the analysis of the band edges (methods run: r²SCAN+U) used 21 vCPU-minutes.", "A calculation may also rest on runs that weren't added for it."]}}